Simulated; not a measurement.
{"formula": "TaPt3", "space_group": "P2_1/m", "property": "relaxed structure and ground state", "method": {"name": "vdW-DF-cx", "program": "VASP 6.6.1", "in_general": "The crystal is relaxed with density functional theory in VASP, a plane-wave PAW code, using vdW-DF-cx, a nonlocal van der Waals functional, with spin. DFT starts from a learned potential's guess (PET-MAD or PET-OMat) where that lies near the starting structure, and from the starting structure too where the guess goes far. A few collinear magnetic orders are tried wherever a moment survives, and the relaxation keeps the starting symmetry unless such an order lowers it. All this is at 0 K, for perfectly ordered crystals, without zero-point energy, spin–orbit coupling or a Hubbard U. VASP gives the energies, forces and stresses, and our own optimiser moves the atoms and the cell, with the stress corrected for the finite cutoff."}, "values": {"volume_Å3_per_atom": 15.45, "density_g_per_cm3": 20.59, "formation_energy_eV_per_atom": -0.738, "band_gap_eV": 0.0, "magnetic_order": "none"}, "structure": {"cell": {"a": 4.879, "b": 5.546, "c": 9.295, "beta": 100.62}, "sites": [["Ta", "2e", 0.1212, 0.25, 0.3773], ["Ta", "2e", 0.288, 0.25, 0.8729], ["Pt", "2e", 0.7073, 0.25, 0.128], ["Pt", "2e", 0.8912, 0.25, 0.6241], ["Pt", "4f", 0.2083, 0.0013, 0.123], ["Pt", "4f", 0.3801, -0.0012, 0.6257]], "relaxed_in": "vdW-DF-cx", "starting_structure": "a measured one from the Crystallography Open Database", "before_relaxation": {"space_group": "P2_1/m", "cell": {"a": 4.869, "b": 5.537, "c": 9.267, "beta": 100.59}, "sites": [["Ta", "2e", 0.125, 0.25, 0.375], ["Ta", "2e", 0.2917, 0.25, 0.875], ["Pt", "2e", 0.7083, 0.25, 0.125], ["Pt", "2e", 0.875, 0.25, 0.625], ["Pt", "4f", 0.2083, 0, 0.125], ["Pt", "4f", 0.375, 0, 0.625]]}}, "measured": ["Measured at an unlisted temperature: a = 4.869 Å, b = 5.537 Å, c = 9.267 Å and β = 100.59° (Transactions of the Metallurgical Society of AIME 233, 855, 1965; COD 1523695). The relaxed volume is 0.7% larger. In the measured cell, the relaxed fractional coordinates put every atom within 0.09 Å of its measured place."], "notes_on_the_results": {"notes": ["Relaxed TaPt₃: space group P2_1/m, 16 atoms in the primitive cell, 15.45 Å³ per atom, 20.59 g/cm³", "Neighbours: Ta1 has 12 Pt at 2.73 to 2.84 Å [anticuboctahedron]. Ta2 has 12 Pt at 2.73 to 2.83 Å [cuboctahedron]. Pt1 has 8 Pt (2 at 2.77, 2 at 2.79 and 4 at 2.81 Å) and 4 Ta (2 at 2.77, 1 at 2.78 and 1 at 2.83 Å) [cuboctahedron]. Pt2 has 4 Ta (2 at 2.73 and 2 at 2.77 Å) and 8 Pt at 2.76 to 2.86 Å [anticuboctahedron]. Pt3 has 8 Pt at 2.76 to 2.85 Å and 4 Ta at 2.79 to 2.84 Å [cuboctahedron]. Pt4 has 8 Pt at 2.76 to 2.86 Å and 4 Ta (2 at 2.79 and 2 at 2.80 Å) [anticuboctahedron]. The shortest Ta–Ta distance is 3.91 Å.", "Formation energy: −0.738 eV per atom, from bcc Ta (space group Im-3m) and fcc Pt (space group Fm-3m).", "Magnetism: no moments. No lower state came from starting with parallel spins.", "Band gap (vdW-DF-cx): none, so it is a metal. The density of states at the Fermi level, averaged over about 0.1 eV, is 0.36 per eV per atom."]}, "run_times": {"this_calculation": ["The learned potential PET-MAD, first guess at the structure, which DFT may not use (16 atoms): 11 s on 4 vCPUs (AMD EPYC).", "VASP, vdW-DF-cx single point, 4 runs (16 atoms): from 81 s (108 k-points, light settings) to 3.8 min (192 k-points) on 32 vCPUs, summing to 10 min.", "The learned potential PET-OMat, finite-difference Hessian to precondition DFT's relaxation (16 atoms): 8 s on 4 vCPUs (Intel Xeon).", "VASP, vdW-DF-cx relaxation (16 atoms, 90 k-points, 4 steps): 8.9 min on 32 vCPUs (Intel Xeon).", "VASP, vdW-DF-cx single point with band energies (16 atoms, 192 k-points, bands at 168 k-points): 7.4 min on 32 vCPUs (AMD EPYC).", "Together these used 14 vCPU-hours."]}}